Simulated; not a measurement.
{"formula": "YP2O7", "space_group": "Pa-3", "property": "electric field gradients and quadrupole couplings", "method": {"name": "r²SCAN", "program": "dft", "known_error": "In our tests on 74 crystals, none a known magnet or with a U, 83 quadrupole couplings lay typically 10% from the measured ones, but small ones can be far off, and in four salts with nearly degenerate d orbitals Fe's Mössbauer splittings were mostly 1.6 to 3 times too large."}, "notes": ["The gradients are for atoms at rest. Vzz is the tensor's principal value of largest size. A coupling is the size of eQVzz/h, for the isotope's tabulated quadrupole moment Q (Stone, IAEA, INDC(NDS)-0833, 2021). A site's number counts its element's sites in the structure's order.", "The gradients are those of the magnetic state, whose order, uneven filling of the orbitals or slight distortion can give a site a gradient or an asymmetry that the structure's symmetry forbids. Where it makes a site's atoms differ, the largest is given. An NQR line leaves out the hyperfine field of that order, which would split it.", "The remaining notes are on the crystal's structure and ground state.", "r²SCAN can give a metal moments that are too large, or that the real one lacks, and can choose the wrong order."], "caution": "Some of these results are doubtful; see the notes after them.", "structure": {"cell": {"a": 8.832}, "sites": [["Y", "4a", 0, 0, 0], ["P", "8c", 0.3971, 0.3971, 0.3971], ["O", "4b", 0.5, 0.5, 0.5], ["O", "24d", 0.0579, 0.7348, 0.4269]], "relaxed_in": "r²SCAN", "starting_structure": "a guess, made by putting other elements into another crystal's structure, and relaxing or resizing it with learned potentials"}, "values": {"sites": {"Y": {"Vzz_1e21_V_per_m2": 1.0, "asymmetry": 0.0}, "P": {"Vzz_1e21_V_per_m2": 5.75, "asymmetry": 0.0}, "O1": {"Vzz_1e21_V_per_m2": 15.9, "asymmetry": 0.0, "Vzz_axis": "along ⟨111⟩ (towards a neighbouring P)", "isotope": "17O", "quadrupole_coupling_size_MHz": 9.82, "highest_NQR_line_MHz": 2.95}, "O2": {"Vzz_1e21_V_per_m2": -7.01, "asymmetry": 0.93, "Vzz_axis": "at 89° to its shortest bond (to P)", "isotope": "17O", "quadrupole_coupling_size_MHz": 4.34, "highest_NQR_line_MHz": 1.16}}}, "ground_state": {"method": "r²SCAN", "program": "dft", "energy_above_hull_meV_per_atom": 157, "magnetic_order": "ferromagnetic", "kind_of_order_is_decided_in_this_method": false}, "notes_on_the_results": {"notes": ["By Löwdin's projections, O1's p orbital along the axis of Vzz holds 1.49 electrons, and the two across it 1.84 each on average; O2's p orbital along the axis of Vzz holds 1.79 electrons, and the two across it 1.62 each on average. These counts move charge from anions to cations, so they compare only between sites with like neighbours, and to about 0.03 electron. In our tests such counts followed large changes of a gradient, but not always those of about 10%.", "At Y and P, a coarser mesh of k-points may change the gradient by up to a quarter, or by 0.04 × 10²¹ V/m² where it is small.", "Where the asymmetry is near 1, Vzz's sign and axis say little.", "The remaining notes are on the crystal's structure and ground state.", "The magnetic order is undecided, since a rougher run with opposed spins, which are slight within the atomic spheres, ended near or below parallel spins and wasn't followed up.", "The ground state's Fermi level lies about 0.1 eV below a gap of about 6.2 eV, with 4 holes between them for every 40 atoms. The crystal's carriers and moments are those of holes in its anions' p bands. A functional without exact exchange spreads such holes too far, and so can a hybrid on the same symmetric structure. A real crystal would probably trap them, on single anions or in bonds between two, and not be a magnetic metal."]}, "run_times": {"this_property": ["r²SCAN single point with electric field gradients, 2 runs (40 atoms, spin-polarised): 34 s (5×5×5 k-mesh) and 42 s (250 k-points) on 16 vCPUs (AMD EPYC).", "r²SCAN single point (40 atoms, 128 k-points, spin-polarised): 53 s on 16 vCPUs (AMD EPYC).", "Together these used 34 vCPU-minutes."]}}